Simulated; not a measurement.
{"formula": "Hf4ZrPd", "space_group": "P4/mmm", "property": "electric field gradients and quadrupole couplings", "method": {"name": "r²SCAN", "program": "our DFT code", "known_error": "In our tests on 74 crystals, 83 quadrupole couplings of various elements lay typically 10% from the measured ones, and within 25% four times in five, though small ones can be far off."}, "notes": ["The gradients are for atoms at rest. Vzz is the tensor's principal value of largest size. A coupling is the size of eQVzz/h, for the isotope's tabulated quadrupole moment Q (Stone, IAEA, INDC(NDS)-0833, 2021). A site's number counts its element's sites in the structure's order.", "Spin–orbit coupling is left out, which can move the gradients at and beside Hf. In our tests it moved some heavy elements' by next to nothing, and Bi's in Bi₂Se₃ by over half.", "The gradient at Pd is what is left of large parts that cancel. In our repeats of gradients over 0.3 × 10²¹ V/m² that passed our other checks, our DFT code's and VASP's sizes differed by over a quarter at 3 of 36 sites of Pd and 12 of 55 of Pt."], "caution": "Some of these results are doubtful; see the notes after them.", "structure": {"cell": {"a": 3.182, "c": 12.468}, "sites": [["Hf", "2g", 0, 0, 0.3556], ["Hf", "2h", 0.5, 0.5, 0.1865], ["Zr", "1a", 0, 0, 0], ["Pd", "1d", 0.5, 0.5, 0.5]], "relaxed_in": "r²SCAN", "starting_structure": "a calculated one from the Alexandria database"}, "values": {"sites": {"Hf1": {"Vzz_1e21_V_per_m2": 1.28, "asymmetry": 0.0, "Vzz_axis": "along c", "isotope": "177Hf", "quadrupole_coupling_size_MHz": 104, "highest_NQR_line_MHz": 22.3}, "Hf2": {"Vzz_1e21_V_per_m2": 1.57, "asymmetry": 0.0, "Vzz_axis": "along c", "isotope": "177Hf", "quadrupole_coupling_size_MHz": 128, "highest_NQR_line_MHz": 27.4}, "Zr": {"Vzz_1e21_V_per_m2": -2.19, "asymmetry": 0.0, "isotope": "91Zr", "quadrupole_coupling_size_MHz": 9.32, "highest_NQR_line_MHz": 2.8}, "Pd": {"Vzz_1e21_V_per_m2": -5.25, "asymmetry": 0.0, "isotope": "105Pd", "quadrupole_coupling_size_MHz": 83.8, "highest_NQR_line_MHz": 25.2}}}, "ground_state": {"method": "r²SCAN", "program": "our DFT code", "energy_above_hull_meV_per_atom": 49, "magnetic_order": "none"}, "notes_on_the_results": {"notes": ["At Zr and Pd, a coarser mesh of k-points may change the gradient by up to a quarter, or by 0.04 × 10²¹ V/m² where it is small."]}, "run_times": {"this_property": ["Our DFT code, r²SCAN single point with electric field gradients (6 atoms, 3,240 k-points): 21 s on 16 vCPUs (AMD EPYC).", "Our DFT code, r²SCAN single point with electric field gradients (6 atoms, 1,452 k-points): 38 s on 4 vCPUs (AMD EPYC).", "Together these used 8.1 vCPU-minutes."]}}